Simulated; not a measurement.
{"formula": "LaY14Sc", "space_group": "P4/mmm", "property": "relaxed structure and formation energy", "method": {"name": "r²SCAN", "program": "dft", "known_error": "On alloys and other crystals with few anions or none in our tests, it missed measured formation enthalpies by 0.05 eV per atom and volumes by 1.5% on average. Its competing phases and elements may have used any of our builds. Put on one zero, their energies agreed within 0.13 meV per atom in nine of ten, but about one magnetic run in fifty ended in another state."}, "notes": ["A learned potential took the relaxation's first steps, and DFT finished it. No distortion of lower symmetry was looked for, except any that an order of spins or orbitals brings, so the crystal may be unstable against one.", "The hull is built from a list of measured and predicted phases of these elements, in the same method. Most of those were relaxed by a learned potential and then loosely by DFT, which in a few left the potential's cell as it was.", "In our tests the cohesive energies of 22 transition metals missed by 0.4 eV per atom on average, and a compound carries its elements' errors in proportion.", "The states at the Fermi level are averaged over about 0.1 eV.", "A label such as Y1 counts that element's sites, in the structure's order.", "The formation energy is relative to double hcp La, hcp Y (ferromagnetic in r²SCAN, unlike the real metal; the moments lower that metal by about 40 meV per Y atom) and hcp Sc (ferromagnetic in r²SCAN, unlike the real metal; the moments lower that metal by about 40 meV per Sc atom).", "Our list of phases has no other structure of this formula, so none was compared.", "r²SCAN can give a metal moments that are too large, or that the real one lacks, and can choose the wrong order."], "structure": {"cell": {"a": 7.24, "c": 10.154}, "sites": [["La", "1a", 0, 0, 0], ["Y", "1b", 0, 0, 0.5], ["Y", "1d", 0.5, 0.5, 0.5], ["Y", "2e", 0, 0.5, 0.5], ["Y", "2f", 0, 0.5, 0], ["Y", "8r", 0.2536, 0.2536, 0.2477], ["Sc", "1c", 0.5, 0.5, 0]], "relaxed_in": "r²SCAN", "before_relaxation": {"source": "a calculated one from the Alexandria database", "space_group": "P4/mmm", "cell": {"a": 7.13, "c": 10.056}, "sites": [["La", "1a", 0, 0, 0], ["Y", "1b", 0, 0, 0.5], ["Y", "1d", 0.5, 0.5, 0.5], ["Y", "2e", 0, 0.5, 0.5], ["Y", "2f", 0, 0.5, 0], ["Y", "8r", 0.2528, 0.2528, 0.2484], ["Sc", "1c", 0.5, 0.5, 0]]}}, "values": {"formation_energy_eV_per_atom": 0.084, "energy_above_hull_meV_per_atom": 84, "cohesive_energy_eV_per_atom": 4.02, "band_gap_eV": 0.0, "states_at_fermi_level_per_eV_per_atom": 1.45, "unenhanced_sommerfeld_coefficient_mJ_per_K2_per_mol_of_atoms": 3.42, "density_g_per_cm3": 4.46, "volume_Å3_per_atom": 33.27, "magnetic_order": "ferrimagnetic", "kind_of_order_is_decided_in_this_method": true, "net_moment_μB_per_formula_unit": 0.14, "dimensions_of_bonding": 3, "is_polar": false, "nearest_neighbours_Å": {"Y–Sc": 3.56, "Y–Y": 3.57, "La–Y": 3.62}, "neighbours": {"La": "12 Y at 3.62 Å [cuboctahedron]", "Y1 and Y3": "12 Y at 3.62 to 3.65 Å [cuboctahedron]", "Y2": "12 Y (8 at 3.60 and 4 at 3.62 Å) [cuboctahedron]", "Y4": "8 Y at 3.59 Å, 2 La at 3.62 Å and 2 Sc at 3.62 Å [cuboctahedron]", "Y5": "1 Sc at 3.56 Å, 10 Y at 3.57 to 3.67 Å and 1 La at 3.62 Å [cuboctahedron]", "Sc": "12 Y (8 at 3.56 and 4 at 3.62 Å) [cuboctahedron]"}, "lowest_mixture_of_other_formulas": [{"formula": "Y", "share_of_atoms": 0.875}, {"formula": "La", "share_of_atoms": 0.062}, {"formula": "Sc", "share_of_atoms": 0.062}], "energy_above_that_mixture_meV_per_atom": 84}, "run_times": {"relaxation_and_ground_state": ["The learned potential PET-MAD, first guess at the structure, which DFT may not use (16 atoms): 10 s on 4 vCPUs (Intel Xeon).", "r²SCAN single point, 2 runs (16 atoms, 36 k-points, spin-polarised): 1.8 to 2.1 min each on 4 vCPUs (AMD EPYC).", "r²SCAN single point (16 atoms, 96 k-points, spin-polarised, light settings): 52 s on 16 vCPUs (AMD EPYC).", "r²SCAN relaxation, 3 runs (16 atoms, 72 k-points, 4 steps): from 15 s to 44 s (spin-polarised) on 16 vCPUs (AMD EPYC), summing to 74 s.", "r²SCAN single point (16 atoms, 96 k-points, light settings): 22 s on 4 vCPUs (AMD EPYC).", "r²SCAN single point, 16 runs (16 atoms): from 16 s (96 k-points, spin-polarised, light settings) to 94 s (392 k-points, spin-polarised) on 16 vCPUs (AMD EPYC), summing to 9.2 min.", "r²SCAN single point with band energies (16 atoms, 392 k-points, bands at 66 k-points, spin-polarised): 95 s on 16 vCPUs (AMD EPYC).", "Together these used 3.7 vCPU-hours."]}}